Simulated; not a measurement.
{"formula": "Nd(OH)3", "space_group": "P6_3/m", "property": "infrared spectrum", "method": {"name": "r²SCAN, from the harmonic vibrations at Γ and the Born charges", "program": "our DFT code", "known_error": "In our tests of r²SCAN on 200 measured infrared and Raman lines of 41 crystals, half of the frequencies were within 1.6% and nine in ten within 7%, soft ones worst, but no intensity was compared with a measurement; none of those tests used our PAW files with 4f in the core."}, "notes": ["By symmetry, the optical modes are 4Ag + 2E1g + 5E2g, seen in Raman spectra alone; 2Au + 4E1u, seen in infrared spectra alone; and 3Bg + 4Bu + 2E2u, seen in neither.", "Only a few kinds of bond are examined in naming a mode's motion, so it may also stretch others.", "The lines are at their harmonic, transverse frequencies. Stability away from Γ wasn't calculated. Intensities are areas, averaged over directions and for a mole of the formula as it's written. A relative one has the largest as 100, and is null where symmetry forbids the line. Brackets give the direction of the field that is absorbed. Only the main shares of the kinetic energy are given.", "Harmonic stretches of bonds to H lie several per cent above the real ones.", "The remaining notes are on the crystal's structure and ground state.", "Nd is calculated as trivalent, with its 4f electrons held in the core, so their moment and levels are left out. Its PAW file is pslibrary's, regenerated with an added f projector that was set by agreement with VASP.", "The gap in r²SCAN is usually too narrow, but the 4f levels that are left out, above all Pr's and Tb's, can really lie inside a wide gap, and make the real one narrower still."], "caution": "Some of these results are doubtful; see the notes after them.", "values": {"infrared_active_lines": 6, "strongest_line_cm-1": 146, "its_intensity_km_per_mol": 1280, "total_intensity_km_per_mol": 2867, "highest_polar_longitudinal_frequency_cm-1": 3805, "lines": [{"frequency_cm-1": 119, "symmetry": "Bg", "relative_intensity": null, "raman_active": false, "kinetic_energy": "Nd 95%"}, {"frequency_cm-1": 142, "symmetry": "E2g", "relative_intensity": null, "raman_active": true, "kinetic_energy": "Nd 92%"}, {"frequency_cm-1": 146, "symmetry": "Au (∥ c)", "relative_intensity": 100, "raman_active": false, "kinetic_energy": "O 47%, H 44%", "motion": "turns OH groups"}, {"frequency_cm-1": 196, "symmetry": "Bu", "relative_intensity": null, "raman_active": false, "kinetic_energy": "O 94%", "motion": "shifts OH groups"}, {"frequency_cm-1": 224, "symmetry": "E1g", "relative_intensity": null, "raman_active": true, "kinetic_energy": "O 90%", "motion": "shifts OH groups"}, {"frequency_cm-1": 265, "symmetry": "E2u", "relative_intensity": null, "raman_active": false, "kinetic_energy": "O 93%", "motion": "shifts OH groups"}, {"frequency_cm-1": 267, "symmetry": "E2g", "relative_intensity": null, "raman_active": true, "kinetic_energy": "O 90%", "motion": "shifts OH groups"}, {"frequency_cm-1": 283, "symmetry": "E1u (⊥ c)", "relative_intensity": 59, "raman_active": false, "kinetic_energy": "O 72%, Nd 25%", "motion": "shifts OH groups"}, {"frequency_cm-1": 290, "symmetry": "Au (∥ c)", "relative_intensity": 0, "raman_active": false, "kinetic_energy": "H 54%, O 28%, Nd 17%", "motion": "stretches Nd–O"}, {"frequency_cm-1": 309, "symmetry": "Ag", "relative_intensity": null, "raman_active": true, "kinetic_energy": "O 95%", "motion": "shifts OH groups"}, {"frequency_cm-1": 313, "symmetry": "Bg", "relative_intensity": null, "raman_active": false, "kinetic_energy": "O 93%", "motion": "shifts OH groups"}, {"frequency_cm-1": 327, "symmetry": "E1u (⊥ c)", "relative_intensity": 4, "raman_active": false, "kinetic_energy": "O 87%", "motion": "shifts OH groups"}, {"frequency_cm-1": 367, "symmetry": "E2g", "relative_intensity": null, "raman_active": true, "kinetic_energy": "O 87%", "motion": "shifts OH groups"}, {"frequency_cm-1": 374, "symmetry": "Ag", "relative_intensity": null, "raman_active": true, "kinetic_energy": "O 96%", "motion": "shifts OH groups"}, {"frequency_cm-1": 441, "symmetry": "E1g", "relative_intensity": null, "raman_active": true, "kinetic_energy": "H 90%", "motion": "turns OH groups"}, {"frequency_cm-1": 449, "symmetry": "Bu", "relative_intensity": null, "raman_active": false, "kinetic_energy": "O 92%", "motion": "shifts OH groups"}, {"frequency_cm-1": 594, "symmetry": "E2u", "relative_intensity": null, "raman_active": false, "kinetic_energy": "H 93%", "motion": "turns OH groups"}, {"frequency_cm-1": 649, "symmetry": "Bu", "relative_intensity": null, "raman_active": false, "kinetic_energy": "H 92%", "motion": "turns OH groups"}, {"frequency_cm-1": 665, "symmetry": "E1u (⊥ c)", "relative_intensity": 40, "raman_active": false, "kinetic_energy": "H 89%", "motion": "turns OH groups"}, {"frequency_cm-1": 685, "symmetry": "Ag", "relative_intensity": null, "raman_active": true, "kinetic_energy": "H 97%", "motion": "turns OH groups"}, {"frequency_cm-1": 692, "symmetry": "E2g", "relative_intensity": null, "raman_active": true, "kinetic_energy": "H 86%", "motion": "turns OH groups"}, {"frequency_cm-1": 733, "symmetry": "Bg", "relative_intensity": null, "raman_active": false, "kinetic_energy": "H 97%", "motion": "turns OH groups"}, {"frequency_cm-1": 3793, "symmetry": "Ag", "relative_intensity": null, "raman_active": true, "kinetic_energy": "H 94%", "motion": "stretches O–H"}, {"frequency_cm-1": 3800, "symmetry": "E2g", "relative_intensity": null, "raman_active": true, "kinetic_energy": "H 94%", "motion": "stretches O–H"}, {"frequency_cm-1": 3800, "symmetry": "Bu", "relative_intensity": null, "raman_active": false, "kinetic_energy": "H 94%", "motion": "stretches O–H"}, {"frequency_cm-1": 3800, "symmetry": "E1u (⊥ c)", "relative_intensity": 21, "raman_active": false, "kinetic_energy": "H 94%", "motion": "stretches O–H"}]}, "structure": {"cell": {"a": 6.446, "c": 3.727}, "sites": [["Nd", "2c", "1/3", "2/3", 0.25], ["O", "6h", 0.3926, 0.082, 0.25], ["H", "6h", 0.2752, 0.1326, 0.25]], "relaxed_in": "r²SCAN", "starting_structure": "a calculated one from the Materials Project"}, "ground_state": {"method": "r²SCAN", "program": "our DFT code", "energy_above_hull_meV_per_atom": 0, "magnetic_order_without_4f_moments": "none"}, "notes_on_the_results": {"notes": ["The Born charges, as means over directions and each element's atoms, are 3.69 for Nd, −1.58 for O and 0.35 for H. A line's dipole needn't follow from the mean Born charges, since their principal values run from −1.89 to −1.06 for O.", "The polar mode at 146 cm⁻¹ is so soft that a small error in the forces would move it far.", "The remaining notes are on the crystal's structure and ground state.", "Learned potentials relaxed some other structures of this formula and put them higher, and DFT didn't calculate them, so one may still be lower."]}, "run_times": {"this_property": ["Our DFT code, r²SCAN DFPT Γ-point phonons, permittivity and Born charges with their ground state (14 atoms, 96 k-points, 96-point k-mesh for the field's response in a reduced basis, 360-point k-mesh for the sum of the electric susceptibility): 98 s on 16 vCPUs (AMD EPYC)."]}}